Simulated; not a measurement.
{"material": "amorphous Nb₁O₁.₅₂N₀.₆₅ on monolayer MoTe₂", "family": "amorphous insulators on monolayer channels", "design": {"channel": "MoTe2", "host": "Nb", "guest": null, "share": 0.5, "nitrogen": 0.3}, "what": "one periodic stack of amorphous Nb₁O₁.₅₂N₀.₆₅ and monolayer MoTe₂, with two interfaces", "formula": "Mo12Nb44H8N30O69Te24", "method": "A stack is periodic, with one perfect trigonal prismatic sheet of 12 formula units between the two faces of a film of the insulator. The film was melted and quenched alone by the learned potential PET-MAD, with every mass set to 25 u, and four hydrogens on each face, which extra anions balance (two H₂O in an oxide). Restraints kept it within 21 Å, the anions apart, and each hydrogen on an anion near its face. That potential, with D3's dispersion, laid the sheet on the film and set the stack's height. Then r²SCAN+rVV10 relaxed its atoms for up to about eight steps at Γ, and r²SCAN at one other k-point lined up the sheet and the film's middle by the potentials at their atoms. The insulator's edges are medians over 6 cells of the glass alone, which PET-MAD quenched and r²SCAN relaxed. They are from PBE0 with 1/ε∞ of exact exchange, in one snapshot of PET-MAD's zero-point and 300 K vibrations. The sheet is cut from the 2H crystal, as r²SCAN+rVV10 relaxes that. Its edges are the free sheet's in HSE06, each moved as spin–orbit coupling moves r²SCAN's. The code is our DFT code, but for the crystal, the spin–orbit shifts and the glass's ε∞, which are VASP's.", "check_against_measurements": {"summary": "This method failed its check, against 20 barriers for holes by photoemission on MoS₂ and WS₂ of one or more layers. A change of insulator was 1.31 eV off (root mean square), where 0.5 was allowed and predicting no change gives 1.28. The values were 1.0 eV off, and the worst, one each of TiO₂ and ZnO, 2.5 eV. Three changes of channel on silica were 0.95 eV off, against 0.57. Six conduction edges by internal photoemission were from 0.4 eV too low to 1.4 eV too high. These figures are from before hydrogen was tethered to the anions in the melt. The channel's gap, which the barrier for electrons subtracts, is unchecked, as are the density, the permittivity and the bonds.", "properties": {}}, "caveats": ["The barriers rest on the dipoles of the film's faces, which the potential and the assumed amount of hydrogen set, and the standard errors leave that out. The potential feels no long-range field, and nothing keeps a film unpolarised. So a stack's barriers are for the film's middle, between faces whose own can differ by 2 eV. An insulator that is grown on a sheet may meet it quite differently, and its screening of the sheet's gap isn't included.", "A stack has a gap if r²SCAN gives it over 0.3 eV at its one k-point. The others are averaged in, and the mean is unsound if they are the majority.", "By our own rule, a cell is partly crystallised if its cations' strongest Bragg peak is over half a perfect crystal's. Glassy ones have 0.15 to 0.4 of it, and some lie between.", "The hybrid's gaps of these glasses can miss those of real films by about 2 eV either way. Silica's is 9.9 eV against a measured 8.9 (Afanas'ev and Stesmans, 2000).", "The quick quench leaves defects in some films, such as molecules of water, or silicon with under four anions."], "this_stack": {"electron_barrier_ev": 0.009, "hole_barrier_ev": 2.222, "r2scan_gap_at_one_k_point_ev": 0.481}, "mean_of_all_stacks": {"electron_barrier_ev": -0.351, "hole_barrier_ev": 2.582, "percent_with_a_gap": 81.25}, "partly_crystallised": false, "strongest_bragg_peak_of_the_cations": 0.227, "closest_pair_across_without_hydrogen": {"atoms": "Te–O", "angstrom": 3.13}, "hydrogens_on_no_anion": 0, "oxygens_with_two_or_more_hydrogens": 1, "quench_ps": 14.4, "structure_from_learned_potential": {"lattice_angstrom": [[12.271, 0.0, 0.0], [-6.135, 10.627, 0.0], [0.0, 0.0, 24.529]], "sites_fractional": [["Mo", 0.1789, 0.7057, 0.0728], ["Te", 0.8462, 0.3734, 0.9984], ["Te", 0.8452, 0.3727, 0.1459], ["Mo", 0.3435, 0.0382, 0.0727], ["Te", 0.0124, 0.7052, 0.9992], ["Te", 0.0122, 0.7062, 0.1452], ["Mo", 0.178, 0.2055, 0.0716], ["Te", 0.8455, 0.8714, 0.9985], ["Te", 0.8456, 0.8732, 0.1454], ["Mo", 0.3452, 0.5407, 0.0722], ["Te", 0.0117, 0.2064, 0.9984], ["Te", 0.0094, 0.2032, 0.1441], ["Mo", 0.5118, 0.8732, 0.072], ["Te", 0.1787, 0.5396, 0.9993], ["Te", 0.1782, 0.5382, 0.1462], ["Mo", 0.5116, 0.3778, 0.0719], ["Te", 0.1785, 0.0387, 0.9987], ["Te", 0.1787, 0.0401, 0.1461], ["Mo", 0.6787, 0.7064, 0.0721], ["Te", 0.3439, 0.3739, 0.9984], ["Te", 0.3427, 0.3731, 0.1445], ["Mo", 0.8445, 0.0385, 0.071], ["Te", 0.512, 0.7067, 0.9986], ["Te", 0.5125, 0.7073, 0.1454], ["Mo", 0.6812, 0.2078, 0.0718], ["Te", 0.3443, 0.8718, 0.999], ["Te", 0.3464, 0.873, 0.1458], ["Mo", 0.8447, 0.5389, 0.0723], ["Te", 0.5113, 0.2088, 0.0016], ["Te", 0.5134, 0.2104, 0.143], ["Mo", 0.0125, 0.873, 0.0723], ["Te", 0.679, 0.5406, 0.9983], ["Te", 0.6779, 0.5403, 0.146], ["Mo", 0.0113, 0.3727, 0.0722], ["Te", 0.6778, 0.0394, 0.9981], ["Te", 0.6797, 0.0403, 0.1442], ["N", 0.8726, 0.0016, 0.7914], ["Nb", 0.9159, 0.4352, 0.8284], ["O", 0.8026, 0.3533, 0.5622], ["O", 0.1627, 0.8002, 0.8369], ["O", 0.5628, 0.8151, 0.6011], ["O", 0.3779, 0.7279, 0.7487], ["O", 0.4751, 0.5766, 0.7588], ["N", 0.4255, 0.7674, 0.3173], ["Nb", 0.986, 0.7373, 0.4432], ["O", 0.7169, 0.8227, 0.3136], ["N", 0.0557, 0.9168, 0.4933], ["N", 0.2509, 0.4996, 0.324], ["Nb", 0.3823, 0.9278, 0.2987], ["O", 0.1893, 0.6733, 0.3672], ["Nb", 0.8211, 0.5464, 0.557], ["O", 0.8, 0.8255, 0.6045], ["O", 0.3647, 0.1682, 0.5358], ["Nb", 0.477, 0.3383, 0.5542], ["N", 0.3587, 0.3137, 0.7106], ["O", 0.3209, 0.773, 0.6343], ["O", 0.6583, 0.5106, 0.4205], ["N", 0.7564, 0.3292, 0.8577], ["O", 0.0467, 0.4613, 0.8778], ["O", 0.2965, 0.6693, 0.4512], ["N", 0.6431, 0.4675, 0.718], ["Nb", 0.4582, 0.1413, 0.4167], ["Nb", 0.0144, 0.7015, 0.7838], ["Nb", 0.6981, 0.8691, 0.6499], ["O", 0.7167, 0.5886, 0.3141], ["N", 0.3439, 0.0355, 0.3454], ["N", 0.878, 0.7013, 0.734], ["N", 0.8103, 0.054, 0.6384], ["O", 0.2187, 0.9911, 0.5979], ["Nb", 0.0173, 0.3906, 0.7172], ["O", 0.3079, 0.1517, 0.4242], ["O", 0.473, 0.0027, 0.5873], ["Nb", 0.3069, 0.3618, 0.2956], ["Nb", 0.2511, 0.8047, 0.4348], ["O", 0.1741, 0.5125, 0.7459], ["O", 0.9952, 0.0196, 0.688], ["O", 0.5924, 0.1237, 0.3697], ["O", 0.5931, 0.6552, 0.6564], ["O", 0.5515, 0.2335, 0.7718], ["O", 0.5231, 0.2858, 0.3579], ["O", 0.6514, 0.1615, 0.6651], ["O", 0.1679, 0.7347, 0.7403], ["O", 0.7922, 0.9235, 0.5011], ["O", 0.8383, 0.7746, 0.4066], ["Nb", 0.6196, 0.1858, 0.8289], ["O", 0.0993, 0.5366, 0.6528], ["O", 0.2748, 0.8178, 0.5184], ["Nb", 0.3975, 0.8258, 0.5618], ["N", 0.7817, 0.1621, 0.4379], ["N", 0.0946, 0.2926, 0.6842], ["Nb", 0.6953, 0.9958, 0.4801], ["Nb", 0.0901, 0.4206, 0.2952], ["Nb", 0.1284, 0.5103, 0.4781], ["O", 0.5583, 0.9599, 0.2693], ["O", 0.3443, 0.3665, 0.3675], ["O", 0.6696, 0.9189, 0.4099], ["N", 0.1874, 0.4221, 0.4348], ["O", 0.761, 0.0821, 0.3234], ["Nb", 0.4439, 0.659, 0.8218], ["Nb", 0.7792, 0.1901, 0.6157], ["Nb", 0.4884, 0.2801, 0.7034], ["O", 0.154, 0.4784, 0.5501], ["Nb", 0.2691, 0.3578, 0.6606], ["N", 0.918, 0.6202, 0.3707], ["N", 0.412, 0.0905, 0.6894], ["O", 0.4526, 0.5658, 0.8728], ["Nb", 0.0068, 0.1449, 0.6279], ["N", 0.3382, 0.5479, 0.6528], ["Nb", 0.6995, 0.9409, 0.7764], ["Nb", 0.8867, 0.8609, 0.536], ["O", 0.956, 0.3958, 0.485], ["N", 0.5975, 0.9269, 0.7047], ["O", 0.6422, 0.437, 0.5305], ["Nb", 0.2331, 0.2942, 0.4361], ["Nb", 0.9197, 0.9117, 0.7445], ["N", 0.9409, 0.5189, 0.7507], ["O", 0.5771, 0.6292, 0.5253], ["O", 0.4396, 0.3448, 0.2601], ["Nb", 0.8405, 0.7749, 0.3335], ["O", 0.964, 0.3267, 0.3439], ["Nb", 0.4224, 0.1958, 0.2963], ["O", 0.4471, 0.0812, 0.2523], ["O", 0.5825, 0.2169, 0.4729], ["O", 0.1744, 0.2071, 0.5012], ["O", 0.7566, 0.3554, 0.3162], ["O", 0.4771, 0.5547, 0.2774], ["Nb", 0.2924, 0.801, 0.7976], ["O", 0.4132, 0.3928, 0.4755], ["Nb", 0.2726, 0.6406, 0.6866], ["O", 0.4155, 0.9627, 0.7817], ["Nb", 0.6356, 0.6224, 0.7354], ["O", 0.7238, 0.1268, 0.5384], ["O", 0.5038, 0.0806, 0.8829], ["N", 0.4915, 0.6285, 0.404], ["Nb", 0.3912, 0.0848, 0.6122], ["N", 0.6725, 0.0909, 0.7839], ["Nb", 0.1691, 0.0424, 0.3621], ["O", 0.9334, 0.3127, 0.7818], ["N", 0.4387, 0.8504, 0.3647], ["Nb", 0.3503, 0.6377, 0.3795], ["O", 0.9665, 0.2517, 0.5829], ["O", 0.0034, 0.9319, 0.3315], ["N", 0.1342, 0.8528, 0.3947], ["O", 0.5927, 0.8205, 0.8285], ["Nb", 0.8213, 0.5408, 0.701], ["O", 0.5326, 0.899, 0.5024], ["N", 0.818, 0.5864, 0.6271], ["Nb", 0.0733, 0.6924, 0.3236], ["O", 0.0487, 0.555, 0.2789], ["Nb", 0.4818, 0.6206, 0.5929], ["O", 0.4123, 0.433, 0.5902], ["N", 0.7356, 0.822, 0.7247], ["O", 0.6897, 0.6456, 0.8106], ["N", 0.0064, 0.022, 0.5748], ["O", 0.3782, 0.6606, 0.5515], ["O", 0.214, 0.8253, 0.2785], ["Nb", 0.5474, 0.0433, 0.7217], ["Nb", 0.7686, 0.222, 0.3611], ["Nb", 0.627, 0.9077, 0.3365], ["O", 0.3204, 0.6976, 0.8501], ["O", 0.3818, 0.9765, 0.4448], ["O", 0.9342, 0.6028, 0.8448], ["Nb", 0.5477, 0.5523, 0.4546], ["N", 0.2485, 0.165, 0.3028], ["N", 0.8626, 0.6933, 0.5132], ["N", 0.0762, 0.6589, 0.4632], ["O", 0.1964, 0.2197, 0.6112], ["Nb", 0.746, 0.4784, 0.3604], ["Nb", 0.0008, 0.44, 0.5906], ["O", 0.7789, 0.3704, 0.4169], ["O", 0.1151, 0.153, 0.3929], ["Nb", 0.1579, 0.0565, 0.5375], ["N", 0.5054, 0.2799, 0.6218], ["N", 0.8887, 0.3446, 0.657], ["O", 0.9932, 0.5759, 0.5622], ["O", 0.1407, 0.3132, 0.2602], ["O", 0.9485, 0.7376, 0.2748], ["Nb", 0.7661, 0.2803, 0.4834], ["O", 0.0509, 0.8921, 0.786], ["H", 0.8906, 0.6618, 0.2553], ["H", 0.4865, 0.6333, 0.2909], ["H", 0.6103, 0.0448, 0.2563], ["H", 0.557, 0.5569, 0.2847], ["H", 0.113, 0.9463, 0.8121], ["H", 0.4831, 0.1057, 0.9171], ["H", 0.1334, 0.5277, 0.874], ["H", 0.6389, 0.6169, 0.8434]]}, "structure_after_r2scan": {"lattice_angstrom": [[12.271, 0.0, 0.0], [-6.135, 10.627, 0.0], [0.0, 0.0, 24.529]], "sites_fractional": [["Mo", 0.2313, 0.7316, 0.0688], ["Te", 0.8984, 0.4012, 0.9952], ["Te", 0.9001, 0.4007, 0.1428], ["Mo", 0.396, 0.0653, 0.0694], ["Te", 0.0635, 0.732, 0.9957], ["Te", 0.0639, 0.7336, 0.1413], ["Mo", 0.2328, 0.2327, 0.0672], ["Te", 0.8986, 0.8995, 0.994], ["Te", 0.899, 0.9016, 0.1418], ["Mo", 0.3954, 0.5666, 0.0677], ["Te", 0.0646, 0.2343, 0.9947], ["Te", 0.0634, 0.2313, 0.1393], ["Mo", 0.5655, 0.9037, 0.0688], ["Te", 0.2313, 0.5676, 0.9938], ["Te", 0.2313, 0.5665, 0.1427], ["Mo", 0.5663, 0.4074, 0.069], ["Te", 0.2325, 0.0663, 0.9944], ["Te", 0.2309, 0.0678, 0.1422], ["Mo", 0.7345, 0.7339, 0.0683], ["Te", 0.3987, 0.4015, 0.9943], ["Te", 0.3951, 0.4012, 0.1406], ["Mo", 0.8951, 0.0642, 0.067], ["Te", 0.5659, 0.7355, 0.9958], ["Te", 0.5653, 0.7343, 0.1405], ["Mo", 0.7364, 0.2344, 0.0689], ["Te", 0.3969, 0.899, 0.9957], ["Te", 0.3964, 0.8986, 0.1422], ["Mo", 0.8948, 0.5649, 0.069], ["Te", 0.5675, 0.2379, 0.9987], ["Te", 0.5678, 0.2378, 0.1403], ["Mo", 0.0654, 0.9021, 0.0682], ["Te", 0.732, 0.5681, 0.9941], ["Te", 0.7318, 0.5691, 0.1435], ["Mo", 0.066, 0.4031, 0.0681], ["Te", 0.7301, 0.0676, 0.9938], ["Te", 0.7334, 0.0672, 0.1421], ["N", 0.8613, 0.0019, 0.7958], ["Nb", 0.9004, 0.4164, 0.8272], ["O", 0.7783, 0.3476, 0.5624], ["O", 0.1372, 0.7727, 0.8334], ["O", 0.5401, 0.7962, 0.6101], ["O", 0.3625, 0.7086, 0.7474], ["O", 0.4825, 0.5698, 0.7603], ["N", 0.4423, 0.7842, 0.3124], ["Nb", 0.9638, 0.7467, 0.4503], ["O", 0.7179, 0.8473, 0.3142], ["N", 0.0433, 0.9034, 0.4958], ["N", 0.2528, 0.5099, 0.3355], ["Nb", 0.3797, 0.9315, 0.2894], ["O", 0.1895, 0.6839, 0.3677], ["Nb", 0.7925, 0.5343, 0.555], ["O", 0.7794, 0.8097, 0.6076], ["O", 0.3478, 0.1494, 0.5402], ["Nb", 0.4621, 0.3197, 0.5556], ["N", 0.3478, 0.2979, 0.7118], ["O", 0.2992, 0.7522, 0.6342], ["O", 0.6489, 0.5151, 0.4185], ["N", 0.7417, 0.3148, 0.8607], ["O", 0.0384, 0.448, 0.8718], ["O", 0.2789, 0.6581, 0.4489], ["N", 0.6352, 0.4436, 0.7193], ["Nb", 0.4415, 0.1233, 0.4124], ["Nb", 0.9898, 0.6743, 0.7783], ["Nb", 0.682, 0.8636, 0.6565], ["O", 0.7218, 0.6038, 0.3149], ["N", 0.3364, 0.0331, 0.3405], ["N", 0.8596, 0.6689, 0.7258], ["N", 0.7933, 0.038, 0.6364], ["O", 0.2041, 0.974, 0.603], ["Nb", 0.9886, 0.3702, 0.7142], ["O", 0.2996, 0.1417, 0.4233], ["O", 0.4644, 0.9878, 0.5929], ["Nb", 0.3017, 0.3721, 0.3012], ["Nb", 0.2229, 0.7873, 0.4381], ["O", 0.1532, 0.4948, 0.7445], ["O", 0.9874, 0.0241, 0.6932], ["O", 0.5935, 0.107, 0.367], ["O", 0.5848, 0.6384, 0.6599], ["O", 0.5415, 0.2146, 0.7728], ["O", 0.5117, 0.2716, 0.3584], ["O", 0.6475, 0.1503, 0.6742], ["O", 0.1488, 0.7137, 0.7368], ["O", 0.7821, 0.9211, 0.5023], ["O", 0.8402, 0.7818, 0.4013], ["Nb", 0.5968, 0.1744, 0.8366], ["O", 0.0833, 0.5156, 0.651], ["O", 0.2685, 0.8073, 0.521], ["Nb", 0.3847, 0.8073, 0.566], ["N", 0.7784, 0.1687, 0.4406], ["N", 0.0874, 0.2874, 0.6877], ["Nb", 0.6849, 0.9943, 0.4834], ["Nb", 0.0881, 0.4381, 0.3057], ["Nb", 0.1193, 0.5016, 0.4788], ["O", 0.5686, 0.9873, 0.2645], ["O", 0.3308, 0.3608, 0.3728], ["O", 0.6584, 0.9293, 0.4103], ["N", 0.1592, 0.3891, 0.4468], ["O", 0.781, 0.1083, 0.3215], ["Nb", 0.4316, 0.6409, 0.8213], ["Nb", 0.7664, 0.1869, 0.618], ["Nb", 0.4774, 0.2657, 0.7045], ["O", 0.1444, 0.4925, 0.5516], ["Nb", 0.2549, 0.3395, 0.6612], ["N", 0.9148, 0.6076, 0.3718], ["N", 0.4005, 0.0748, 0.6923], ["O", 0.4339, 0.5454, 0.8721], ["Nb", 0.9857, 0.1425, 0.6347], ["N", 0.3248, 0.5295, 0.6521], ["Nb", 0.6842, 0.9302, 0.7826], ["Nb", 0.8643, 0.8529, 0.5423], ["O", 0.943, 0.4036, 0.4933], ["N", 0.5911, 0.9216, 0.7122], ["O", 0.6206, 0.4148, 0.5228], ["Nb", 0.2197, 0.2752, 0.4406], ["Nb", 0.9087, 0.9147, 0.7495], ["N", 0.9288, 0.4986, 0.7499], ["O", 0.5664, 0.6132, 0.5298], ["O", 0.4392, 0.3605, 0.2677], ["Nb", 0.8308, 0.7894, 0.3283], ["O", 0.9625, 0.3467, 0.3559], ["Nb", 0.4125, 0.1984, 0.2946], ["O", 0.4344, 0.0897, 0.2466], ["O", 0.5628, 0.1928, 0.4707], ["O", 0.1629, 0.1854, 0.5047], ["O", 0.7488, 0.3563, 0.3181], ["O", 0.4486, 0.5627, 0.2696], ["Nb", 0.2701, 0.7758, 0.7966], ["O", 0.3995, 0.38, 0.478], ["Nb", 0.25, 0.6166, 0.6881], ["O", 0.3914, 0.9387, 0.7831], ["Nb", 0.6409, 0.61, 0.7343], ["O", 0.7116, 0.1238, 0.5402], ["O", 0.4575, 0.0904, 0.8842], ["N", 0.4818, 0.6262, 0.41], ["Nb", 0.3791, 0.0676, 0.6148], ["N", 0.643, 0.0655, 0.798], ["Nb", 0.1608, 0.0407, 0.3576], ["O", 0.9047, 0.2885, 0.7784], ["N", 0.4376, 0.8603, 0.3564], ["Nb", 0.3627, 0.6598, 0.3778], ["O", 0.952, 0.254, 0.5866], ["O", 0.9991, 0.9401, 0.325], ["N", 0.119, 0.8458, 0.3871], ["O", 0.5817, 0.8006, 0.8317], ["Nb", 0.8035, 0.5046, 0.6934], ["O", 0.526, 0.8914, 0.5067], ["N", 0.7627, 0.5565, 0.6234], ["Nb", 0.0685, 0.7123, 0.3288], ["O", 0.0546, 0.563, 0.282], ["Nb", 0.4699, 0.6054, 0.5978], ["O", 0.4009, 0.4164, 0.5909], ["N", 0.7323, 0.8135, 0.7281], ["O", 0.6986, 0.6351, 0.8095], ["N", 0.9881, 0.0106, 0.5791], ["O", 0.3754, 0.6495, 0.5501], ["O", 0.2155, 0.8238, 0.2734], ["Nb", 0.5348, 0.038, 0.7296], ["Nb", 0.7702, 0.2325, 0.363], ["Nb", 0.6294, 0.9426, 0.3364], ["O", 0.3013, 0.6732, 0.8477], ["O", 0.36, 0.9586, 0.4411], ["O", 0.9113, 0.5804, 0.841], ["Nb", 0.5346, 0.5408, 0.4585], ["N", 0.2404, 0.1721, 0.3026], ["N", 0.8326, 0.684, 0.5096], ["N", 0.0588, 0.668, 0.4675], ["O", 0.1767, 0.2049, 0.6119], ["Nb", 0.7446, 0.4866, 0.3609], ["Nb", 0.9765, 0.4362, 0.5866], ["O", 0.7623, 0.3722, 0.4205], ["O", 0.1021, 0.1384, 0.3955], ["Nb", 0.1387, 0.0398, 0.5456], ["N", 0.4965, 0.2641, 0.6232], ["N", 0.8608, 0.3585, 0.6566], ["O", 0.9667, 0.5784, 0.5693], ["O", 0.1401, 0.3347, 0.2669], ["O", 0.9459, 0.7417, 0.276], ["Nb", 0.7462, 0.2764, 0.4842], ["O", 0.0134, 0.8616, 0.7916], ["H", 0.8911, 0.6654, 0.256], ["H", 0.464, 0.647, 0.2784], ["H", 0.6145, 0.0731, 0.2514], ["H", 0.5291, 0.5657, 0.2662], ["H", 0.074, 0.9022, 0.8206], ["H", 0.4269, 0.1157, 0.9153], ["H", 0.125, 0.5165, 0.8683], ["H", 0.648, 0.6154, 0.8421]]}, "definitions": "The barrier for holes is the channel's valence edge less the insulator's, and that for electrons is the insulator's conduction edge less the channel's. By our own rule, the glass's valence edge passes over one filled level for every 20 anions, which in oxides usually puts it 0.2 to 0.7 eV under the highest, and with nitrogen can put it further. Its conduction edge passes over up to as many empty levels that are spread over fewer than ten atoms.", "run_times": ["r²SCAN and HSE06 on the channel in our DFT code, 2 runs (3 to 12 atoms): 17 to 235 s each on 16 vCPUs (AMD EPYC, Intel Xeon).", "melt, quench and vibrations of the glass with PET-MAD, 6 runs (102 atoms): 967 to 1,585 s each on 4 vCPUs (AMD EPYC, Intel Xeon).", "r²SCAN relaxation of the glass in our DFT code, 6 runs (102 atoms): 136 to 446 s each on 16 vCPUs (AMD EPYC).", "levels of the glass in our DFT code, once with HSE06 and twice with dielectric-dependent PBE0, 6 runs (102 atoms): 248 to 392 s each on 16 vCPUs (AMD EPYC).", "melt and quench of the film with PET-MAD, 16 runs (151 atoms): 1,880 to 4,474 s each on 4 vCPUs (AMD EPYC).", "relaxation of the sheet on the film with PET-MAD and D3, 16 runs (187 atoms): 391 to 806 s each on 4 vCPUs (AMD EPYC).", "r²SCAN+rVV10 relaxation of the stack in our DFT code, 16 runs (187 atoms): 112 to 681 s each on 16 vCPUs (AMD EPYC, Intel Xeon)."]}